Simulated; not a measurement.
{"formula": "W2MoSe2S4", "space_group": "P-6m2", "property": "point defect", "of": {"defect": "S vacancy", "site": ["S", "2h", "1/3", "2/3", 0.4058]}, "method": {"name": "DD-RSH-CAM supercell at one k-point, with the atoms held where r²SCAN+rVV10 left them after a search in PBEsol, and corrected for its size", "program": "VASP 6.6.1, with our DFT code for the band gap and the permittivities, and pydefect 0.10.1 for the correction", "known_error": "Seven anion vacancies' levels were 0.2 eV from measured ones on average."}, "notes": ["The remaining notes are on the crystal's structure and ground state.", "The gap in r²SCAN+rVV10 is typically 20 to 30% too narrow, by our tests."], "caution": "Some of these results are doubtful; see the notes after them.", "structure": {"cell": {"a": 3.21, "c": 19.655}, "sites": [["W", "2g", 0, 0, 0.327], ["Mo", "1c", "1/3", "2/3", 0], ["Se", "2g", 0, 0, 0.086], ["S", "2h", "1/3", "2/3", 0.2481], ["S", "2h", "1/3", "2/3", 0.4058]], "relaxed_in": "r²SCAN+rVV10", "starting_structure": "a calculated one from the Alexandria database"}, "values": {"stable_charges": null, "transition_levels": null}, "ground_state": {"method": "r²SCAN+rVV10", "program": "our DFT code", "energy_above_hull_meV_per_atom": 20, "magnetic_order": "none"}, "notes_on_the_results": {"notes": ["Charges from +2 to −2 were calculated, in a supercell of 81 atoms whose images lie 9.6 Å apart. There, at one mean-value k-point, away from Γ, VASP relaxed ten defect structures with PBEsol, and then, with r²SCAN+rVV10, the best at each charge that the defect held. A relaxation stops, often at its first step in the second functional, once it is predicted to gain under 4 meV more in the first or 8 meV in the second, and that gain is counted. One that runs out of steps may have up to 50 meV left. The size correction (after Kumagai and Oba) uses a static permittivity of 5.1 to 14.0 by axis. Of two sites it is on the one that is lowest at a charge of +2, by 0.05 eV in PBEsol. Its other charges were started only there, and on another site its levels may differ.", "VASP then ran DD-RSH-CAM on three of the defect's structures and on the perfect cell, with the atoms held. Those are the states that were stable in r²SCAN or might become so, and the hybrid hasn't tested any other charge. The valence-band top is the perfect cell's highest level, moved by r²SCAN's step from its k-point to the true top, and the gap of 1.6 eV is DD-RSH-CAM's by our DFT code. These values leave out spin–orbit coupling, which narrows the ground state's gap by 0.05 eV. DD-RSH-CAM's share of exact exchange falls from 100% at short range to 9% at long range, which is the inverse of the crystal's electronic permittivity, and is half way between at 0.4 Å. Where a band edge is made of d levels whose shell isn't full, DD-RSH-CAM's gap can be far too wide: by 1 to 3 eV in the monoxides from MnO to NiO (Liu et al., 2020, J. Phys.: Condens. Matter 32, 015502). In our tests it is 0.7 eV too wide in TiO₂, whose shell is empty, and in LiCoO₂, whose cobalt has no moment, it is 6.5 eV where HSE06 gives 4.2.", "Its levels in DD-RSH-CAM aren't settled, since not every run finished soundly.", "Counting from the valence-band top, the study from r²SCAN+rVV10's energies, in HSE06's gap of 1.5 eV, has (0/−1) at 1.20 eV; (−1/−2) at 1.32 eV. That puts (0/−1) 0.28 eV and (−1/−2) 0.15 eV below HSE06's conduction-band bottom.", "These further numbers aren't settled. By DD-RSH-CAM's own states, at 0 and −1, (0/−1) lies 0.24 eV below the conduction-band bottom."]}, "run_times": {"this_property": ["Our DFT code, r²SCAN DFPT permittivity and Born charges with their ground state (9 atoms, 200 k-points, further k-points of its own for the field's response): 25 s on 16 vCPUs (AMD EPYC).", "Our DFT code, RPA@r²SCAN dielectric matrix at one q-point with its ground state (9 atoms, 9 k-points, 732 empty bands, 150 eV screening cutoff): 23 s on 16 vCPUs (Intel Xeon).", "Our DFT code, DD-RSH-CAM single point (9 atoms, 162 k-points): 38 s on 16 vCPUs (AMD EPYC).", "Our DFT code, DD-RSH-CAM's screened stand-in single point with band energies (9 atoms, 162 k-points, bands at 1 k-point): 2.7 min on 16 vCPUs (Intel Xeon).", "Our DFT code, r²SCAN single point, 2 runs (9 atoms): 16 s (98 k-points) and 18 s (288 k-points) on 4 vCPUs (AMD EPYC).", "Our DFT code, r²SCAN single point with band energies, 3 runs (9 atoms, 98 k-points): from 13 s (bands at 28 k-points) to 22 s (bands at 67 k-points) on 4 vCPUs (AMD EPYC), summing to 48 s.", "Our DFT code, HSE06 single point with band energies (9 atoms, 162 k-points, bands at 1 k-point): 62 s on 16 vCPUs (Intel Xeon).", "Our DFT code, r²SCAN single point with band energies (9 atoms, 162 k-points, bands at 4 k-points): 8 s on 4 vCPUs (Intel Xeon).", "Our DFT code, r²SCAN DFPT Γ-point phonons, permittivity and Born charges with their ground state (9 atoms, 200 k-points, further k-points of its own for the field's response): 52 s on 16 vCPUs (Intel Xeon).", "pydefect, finite-size charge corrections, 11 runs: 2 to 4 s each on 4 vCPUs, summing to 25 s.", "Its runs, timed or not, include those on the perfect crystal, and the semilocal search for the defect's structures."]}}